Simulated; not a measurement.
{"formula": "C8H24Cl4N2Pb", "space_group": "Cmc2_1", "property": "surface energy and band edges", "of": {"face": "(0 0 1)", "terminations": ["2 H, with 2 H at 0.53 Å, 2 H at 0.80 Å, C2H2 at 1.06 Å, C2H2 at 1.21 Å, C2H2 at 1.82 Å, 2 C (out of C2Cl2) at 1.99 Å, 2 H (out of PbH2) at 2.10 Å and 2 H at 2.24 Å beneath it as cut", "Pb (out of PbH2), with 2 Cl (out of C2Cl2) at 0.21 Å, Cl at 1.52 Å and 2 H at 2.31 Å beneath it as cut"]}, "method": {"name": "r²SCAN+rVV10 on a slab", "program": "dft"}, "notes": ["The cut isn't flat, but goes round some atoms.", "The cut breaks 1.8 Pb–Cl (2.86 to 2.90 Å) bonds per nm², besides 3.7 H–Cl (2.18 to 2.61 Å) contacts, for the two new faces together.", "The slab's two sides differ, so its energy and stress are their means, and any pair of numbers is in the order of the terminations.", "The slab is bare and stoichiometric. A learned potential (PET-OMat) chose its cut.", "The values leave out spin–orbit coupling.", "The remaining notes are on the crystal's structure and ground state.", "Without spin–orbit coupling, the gap in r²SCAN+rVV10 of a halide of Tl or Pb is typically about 10% too narrow.", "With spin–orbit coupling a gap in r²SCAN+rVV10 is usually too narrow, so it needn't be nearer the real one than the gap without."], "caution": "Some of these results are doubtful; see the notes after them.", "structure": {"cell": {"a": 27.25, "b": 7.938, "c": 7.722}, "sites": [["N", "8b", 0.0874, 0.1628, -0.0041], ["H", "8b", 0.0503, 0.1766, 0.0081], ["H", "8b", 0.0959, 0.1826, 0.8664], ["H", "8b", 0.0959, 0.0393, 0.0276], ["H", "8b", 0.1021, 0.259, 0.2428], ["H", "8b", 0.1011, 0.4108, 0.0745], ["H", "8b", 0.1789, 0.1349, 0.1116], ["H", "8b", 0.1786, 0.2958, 0.9549], ["H", "8b", 0.1867, 0.3482, 0.3462], ["H", "8b", 0.1844, 0.511, 0.1923], ["H", "8b", 0.228, 0.0553, 0.7779], ["H", "8b", 0.2378, 0.0958, 0.5557], ["H", "8b", 0.236, 0.2636, 0.7045], ["Pb", "4a", 0, 0.2629, 0.567], ["C", "8b", 0.1135, 0.2848, 0.1099], ["C", "8b", 0.1684, 0.2664, 0.0888], ["C", "8b", 0.1965, 0.3808, 0.2127], ["C", "8b", 0.2516, 0.3662, 0.1867], ["Cl", "4a", 0, 0.0475, 0.2637], ["Cl", "4a", 0, 0.4169, 0.8975], ["Cl", "8b", 0.1058, 0.2255, 0.5939]], "relaxed_in": "r²SCAN+rVV10", "starting_structure": "a measured one from the Crystallography Open Database", "slab": {"atoms": 234, "thickness_A": 23.2, "surface_cell": {"a": 7.94, "b": 14.19, "gamma": 73.8}}}, "values": {"mean_surface_energy_J_per_m2": null, "ionisation_energy_eV": null, "electron_affinity_eV": null}, "ground_state": {"method": "r²SCAN+rVV10", "program": "dft", "energy_above_hull_meV_per_atom": 46, "magnetic_order": "none"}, "notes_on_the_results": {"notes": ["As cut, the slab seems to have an electric field inside, from a polar cut or from charge that passes between its sides, and it wasn't relaxed. Another termination of this face needn't have one. Such a field tilts a slab's levels, and makes its energy depend on its thickness. So its figures are unreliable, and none is given as a value."], "on_the_method": {"known_error": "None applies, since it gives no value."}}, "run_times": {"this_property": ["The learned potential PET-OMat, first guess at the structure, which DFT may not use (78 atoms): 22 s on 4 vCPUs (Intel Xeon).", "The learned potential PET-OMat, screening and relaxations of candidate slabs, 8 runs: from 8 s (at most 128 atoms) to 28 min (at most 200 atoms, 5 faces) on 16 vCPUs, summing to 67 min.", "r²SCAN+rVV10 relaxation in a fixed cell, 4 runs (cell with vacuum): from 58 s (156 atoms, 9 k-points, 7 steps) to 3.6 min (234 atoms, 6 k-points, 13 steps) on 16 vCPUs, summing to 7.6 min.", "r²SCAN+rVV10 single point, 15 runs: from 8 s (78 atoms, 4 k-points, cell with vacuum) to 7.1 min (234 atoms, 28 k-points, cell with vacuum) on 16 vCPUs, summing to 19 min.", "r²SCAN+rVV10 single point with band energies, 4 runs: from 12 s (78 atoms, 9 k-points, bands at 1 k-point) to 4.5 min (234 atoms, 6 k-points, bands at 14 k-points, cell with vacuum) on 16 vCPUs, summing to 6.0 min.", "HSE06 single point with band energies (78 atoms, 9 k-points, bands at 3 k-points): 60 s on 32 vCPUs (Intel Xeon).", "HSE06 single point, 2 runs (cell with vacuum): 39 s (78 atoms, 4 k-points) and 84 s (156 atoms, 2 k-points) on 16 vCPUs (AMD EPYC).", "Together these used 28 vCPU-hours.", "These runs were for 5 cuts of its faces together."]}}